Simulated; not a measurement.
{"formula": "BiVO4", "space_group": "Pbcn", "property": "point defect", "of": {"defect": "interstitial V"}, "method": {"name": "HSE06 supercell at one k-point, with the atoms held where r²SCAN left them after a search in PBEsol, and corrected for its size", "program": "VASP 6.6.1, with our DFT code for the band gap and the permittivities, and pydefect 0.10.1 for the correction", "known_error": "This sort of defect wasn't checked systematically, but donors' levels deeper than 0.1 eV were 0.3 eV from measured ones on average, and anion vacancies' 0.5 eV."}, "notes": ["Only its likeliest places were calculated, so a lower one may have been missed. Only the nearest neighbours are listed, so longer bonds may be left out.", "In such a compound of Bi and V, HSE06's gap may be too wide as well as too narrow, and the levels' depths err with it.", "The remaining notes are on the crystal's structure and ground state.", "A real form can lie above another if it is made at high pressure or temperature. DFT can also misrank two forms, as r²SCAN puts rutile above anatase, and hcp Co above bcc.", "With spin–orbit coupling a gap in r²SCAN is usually too narrow, so it needn't be nearer the real one than the gap without."], "caution": "Some of these results are doubtful; see the notes after them.", "structure": {"cell": {"a": 5.023, "b": 11.979, "c": 5.307}, "sites": [["Bi", "4c", 0, 0.1148, 0.25], ["V", "4c", 0, 0.3935, 0.25], ["O", "8d", 0.1467, 0.3076, 0.0436], ["O", "8d", 0.2442, 0.0343, 0.9154]], "relaxed_in": "r²SCAN", "starting_structure": "a measured one from the Crystallography Open Database"}, "values": {"host_band_gap_eV": 3.73, "stable_charges": [5, 4, 3, 1, 0], "further_charges_may_be_stable": true, "transition_levels": [{"charges": "+5/+4", "above_valence_band_eV": 1.07, "below_conduction_band_eV": 2.66}, {"charges": "+4/+3", "above_valence_band_eV": 1.83, "below_conduction_band_eV": 1.9}, {"charges": "+3/+1", "above_valence_band_eV": 2.56, "below_conduction_band_eV": 1.17}, {"charges": "+1/0", "above_valence_band_eV": null, "below_conduction_band_eV": null}]}, "ground_state": {"method": "r²SCAN", "program": "our DFT code", "energy_above_hull_meV_per_atom": 8, "magnetic_order": "none"}, "notes_on_the_results": {"notes": ["Charges from +5 to +1 were calculated, in a supercell of 96 atoms whose images lie 10.6 Å apart. There, at one mean-value k-point, away from Γ, VASP relaxed 27 defect structures with PBEsol, and then, with r²SCAN, the best at each charge that the defect held. A relaxation stops, often at its first step in the second functional, once it is predicted to gain under 4 meV more in the first or 8 meV in the second, and that gain is counted. One that runs out of steps may have up to 50 meV left. The size correction (after Kumagai and Oba) uses a static permittivity taken as 34 to 189 by axis. In our DFT code's perturbation theory with r²SCAN a polar vibration is too near zero in frequency to fix the permittivity, and that vibration is taken as real and very soft.", "VASP then ran HSE06 on five of the defect's structures and on the perfect cell, with the atoms held. Those are the states that were stable in r²SCAN or might become so, with any other spin that lay lowest in PBEsol but that neither of the two could hold, and the hybrid hasn't tested any other charge. The valence-band top is the perfect cell's highest level, moved by r²SCAN's step from its k-point to the true top, and the gap of 3.7 eV is HSE06's by our DFT code. These values leave out spin–orbit coupling, which narrows the ground state's gap by 0.16 eV.", "As the Fermi level rises through the gap, the defect's charge goes from +5 to +4, then +3, then +1, then 0. (+5/+4) lies 1.07 eV above the valence-band top and 2.66 eV below the conduction-band bottom. (+4/+3) lies 1.83 eV above the valence-band top and 1.90 eV below the conduction-band bottom. (+3/+1) lies 2.56 eV above the valence-band top and 1.17 eV below the conduction-band bottom. It takes more than one electron at once (negative U), and there the charge +2 lies 0.29 eV higher. (+1/0) isn't settled: at a charge of 0, a further electron may well be held like the one before it, but this method can't show by how much. It isn't known whether the defect can turn negative.", "Counting from the valence-band top, the study from r²SCAN's energies, in the same gap, has (+5/+4) at 1.56 eV; (+4/+3) at 2.05 eV; (+3/+2) at 2.57 eV; (+2/+1) at 2.90 eV; (+1/0) not settled.", "At a charge of +3, with two unpaired electrons and 89% of the atoms' spin on one V, it has 6 O at 1.91 to 2.08 Å. At a charge of +4, with one unpaired electron and 89% of the atoms' spin on one V, it has 6 O at 1.86 to 2.01 Å. At a charge of +1, with four unpaired electrons and 91% of the atoms' spin on three V, it has 6 O at 2.01 to 2.09 Å. At a charge of +5, it has 6 O at 1.86 to 1.90 Å.", "At a charge of +1, HSE06 leaves a force of 2.2 eV/Å, net of any in the perfect cell, on an atom, so that state might gain up to some tenths of an eV by relaxing.", "Where V has a partly filled d or f shell, its levels are less sure, since its structures and spins come from semilocal functionals, and a hybrid too can misplace such a shell. At a charge of +5 the correction for the cell's size is 0.7 eV. It takes the charge as a point, and hasn't been tested here at so high a charge, so what rests on that state is less sure than usual.", "The remaining notes are on the crystal's structure and ground state.", "The crystal lies 8 meV per atom above another structure of this formula, one from the Materials Project in space group I4_1/a.", "Without spin–orbit coupling, a wide gap in r²SCAN of an oxide of Bi is typically within about 10% of the measured edge of absorption."]}, "run_times": {"this_property": ["Our DFT code, r²SCAN single point (24 atoms, 32 k-points): 13 s on 4 vCPUs (Intel Xeon 6975P-C).", "Our DFT code, HSE06 single point with band energies (24 atoms, 36 k-points, bands at 6 k-points): 3.5 min on 16 vCPUs (AMD EPYC).", "Our DFT code, r²SCAN single point with band energies (24 atoms, 64 k-points, bands at 4 k-points): 14 s on 4 vCPUs (AMD EPYC 9R45).", "Our DFT code, r²SCAN DFPT Γ-point phonons, permittivity and Born charges with their ground state (24 atoms, 48 k-points, further k-points of its own for the field's response): 6.5 min on 16 vCPUs (Intel Xeon).", "Our DFT code, r²SCAN DFPT Γ-point phonons with their ground state (24 atoms, 192 k-points): 4.4 min on 16 vCPUs (Intel Xeon).", "pydefect, finite-size charge corrections, 37 runs: 2 to 4 s each on 4 vCPUs, summing to 97 s.", "Its runs, timed or not, include those on the perfect crystal, and the semilocal search for the defect's structures."]}}